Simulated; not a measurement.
{"material": "amorphous Y₆₅Sr₃₀Al₅ oxide", "family": "amorphous high-κ oxides", "design": {"base": "Y", "second": "Al", "second_percent": 5, "third": "Sr", "third_percent": 30, "fourth": null, "fourth_percent": 0, "nitrogen": 0}, "nominal_atomic_percent": {"Al": 2.13, "O": 57.45, "Sr": 12.77, "Y": 27.66}, "method": "The learned potential PET-MAD-S 1.6 cooled 6 melts of about 101 atoms (starting temperature 3700 to 4300 K) at 82 to 280 K/ps, with its pressure corrected to DFT's, to 45% of their starting temperature, and then to 300 K in a few ps. r²SCAN+rVV10 then relaxed each glass's atoms and volume at 0 K. Springs kept the hot anions from pairing. So fast a quench leaves more disorder than a real glass has, and the composition may really crystallise or unmix. VASP then calculated the cells in r²SCAN+rVV10 at one k-point, without spin. A cell counts as relaxed if no force is over 0.15 eV/Å. A learned potential proposes how the ions follow a strain or a field, and directions in which it slides are pinned. That can leave one cell's modulus a fifth too high. The moduli are Voigt's averages, an upper bound. Neighbours are counted within 1.32 times the cation's usual distance to its three nearest anions, and their means are over the cations. The mean bond length averages each kind of bond's median. The formation energy is from the elements' crystals and molecules, whose runs had their own cutoff and k-meshes, with no correction. The electrons' responses are plain r²SCAN's. The spectrum is of independent electrons on a finer mesh, with the empty bands raised by HSE06's shift. Tauc's line is fitted where α is 30,000 to 200,000 per cm, and no gap is given where it ends well below the cells' lowest transitions. The index is at 633 nm, from ε∞ in a finite field, with that spectrum's dispersion.", "check_against_measurements": {"summary": "Against measurements on dense films and bulk glasses of oxides and oxynitrides, this method's mean error, and its root-mean-square error in a change, were: density 1% low and 5% (45 cases); Young's modulus 18% low and 21% (29 cases); index 1% high and 3% (34 cases); dielectric constant κ 3% low and 37% (76 cases); Tauc gap 13% low and 23% (31 cases, and 1 with no value). Over amorphous materials of all sorts, they were 1% high and 2% for 50 bond lengths, and 1% high and 13% for 53 coordination numbers. No formation energy or thermal conductivity was compared.", "properties": {"density": {"bar": "met", "least_change_taken_as_resolved": "12%"}, "Young's modulus": {"bar": "missed, with an error in a change of 21% (23% among films), against a bar of 11% and 64% for predicting no change", "least_change_taken_as_resolved": "26%"}, "refractive index": {"bar": "missed, with an error in a change of 4.1% among films, against a bar of 3.5% and 19% for predicting no change", "least_change_taken_as_resolved": "7%"}, "dielectric constant κ": {"bar": "missed, with an error in a change of 37% (45% among films), against a bar of 15% and 90% for predicting no change", "least_change_taken_as_resolved": "57%"}, "Tauc gap": {"bar": "missed, with an error in a change of 23%, against a bar of 9% and 39% for predicting no change", "least_change_taken_as_resolved": "26%"}, "mean bond length": {"bar": "missed, with an error in a change of 2.7% among films, against a bar of 2% and 22% for predicting no change", "least_change_taken_as_resolved": "4%"}, "mean coordination number": {"bar": "missed, with an error in a change of 13% (15% among films), against a bar of 10% and 69% for predicting no change", "least_change_taken_as_resolved": "17%"}}}, "density_g_per_cm3": {"mean": 4.821, "standard_error": 0.021, "cells": 6}, "youngs_modulus_gpa": {"mean": 94.448, "standard_error": 4.601, "cells": 6}, "refractive_index": {"mean": 1.921, "standard_error": 0.005, "cells": 4}, "static_dielectric_constant": {"mean": 16.29, "standard_error": 0.176, "cells": 4}, "tauc_gap_ev": {"mean": 4.957, "standard_error": 0.199, "cells": 4}, "mean_coordination": {"mean": 5.825, "standard_error": 0.036, "cells": 6}, "mean_bond_length_angstrom": {"mean": 2.335, "standard_error": 0.005, "cells": 6}, "formation_energy_ev_per_atom": {"mean": -3.561, "standard_error": 0.007, "cells": 6}, "reuss_lower_bound_on_youngs_modulus_gpa": 85.964, "neighbours": {"Al": {"O": {"number": 4.0, "median_distance_angstrom": 1.768}}, "O": {"Al": {"number": 0.15, "median_distance_angstrom": 1.768}, "Sr": {"number": 1.34, "median_distance_angstrom": 2.526}, "Y": {"number": 2.824, "median_distance_angstrom": 2.275}}, "Sr": {"O": {"number": 6.039, "median_distance_angstrom": 2.526}}, "Y": {"O": {"number": 5.868, "median_distance_angstrom": 2.275}}}, "spectrum": {"note": "Near and below the gap it includes the defect states that so fast a quench leaves.", "photon_energy_ev": [4.0, 4.5, 5.0, 5.5, 6.0, 6.5, 7.0, 7.5, 8.0], "epsilon_2": [0.0, 0.006, 0.08, 0.255, 0.642, 1.561, 2.582, 3.429, 3.969]}, "notes_on_the_results": {"remarks": ["2 of the 6 melts showed Bragg peaks at first, and ended amorphous only when cooled again, faster.", "HSE06's highest filled and lowest empty levels at Γ, which may be a defect's, lie 4.53, 4.99, 4.76, 4.47 eV apart in the cells. It puts the six levels on each side of the gap 1.06 eV further apart, on average, than r²SCAN does.", "Tauc's line is fitted to the cells' mean r²SCAN spectrum of independent electrons, raised by that much, where α is 30,000 to 200,000 cm⁻¹. α first reaches 10,000 cm⁻¹ at 5.05 eV and 100,000 cm⁻¹ at 6.10 eV.", "The cells' own indices are 1.910, 1.928, 1.916, 1.931, and those cells' mean density is 4.817 g/cm³."]}, "run_times": ["melt and quench on the learned potential PET-MAD-S 1.6 (with VASP's single points, to correct its pressure), 6 runs (99 to 101 atoms): 7,538 to 12,493 s each on 4 vCPUs (AMD EPYC).", "r²SCAN+rVV10 relaxation in VASP, 6 runs (99 to 101 atoms): 244 to 1,392 s each on 16 vCPUs (AMD EPYC, Intel Xeon).", "r²SCAN response to a field in VASP, 4 runs (101 atoms): 1,128 to 3,658 s each on 16 vCPUs (AMD EPYC, Intel Xeon).", "r²SCAN+rVV10 force constants in VASP, 4 runs (101 atoms): 710 to 1,153 s each on 16 vCPUs (AMD EPYC, Intel Xeon).", "r²SCAN+rVV10 elastic constants in VASP, 6 runs (99 to 101 atoms): 841 to 1,656 s each on 16 vCPUs (AMD EPYC, Intel Xeon).", "HSE06 levels in VASP, 4 runs (101 atoms): 158 to 619 s each on 16 vCPUs (AMD EPYC, Intel Xeon).", "r²SCAN optical spectrum in VASP, 4 runs (101 atoms): 887 to 1,346 s each on 16 vCPUs (AMD EPYC, Intel Xeon)."]}